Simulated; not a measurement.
{"formula": "Ti6GaSn2", "space_group": "P-62m", "property": "magnetic ground state among collinear orders", "method": {"name": "r²SCAN", "program": "dft", "known_error": "On metals with no moment on V to Ni or in an f shell in our tests, it told rightly whether a magnet has a net moment or is an antiferromagnet in 4 of 7, gave moments to 7 of 18 that have no magnetic order, and made weak magnets' moments several times too large. Its competing phases and elements may have used any of our builds. Put on one zero, their energies agreed within 0.13 meV per atom in nine of ten, but about one magnetic run in fifty ended in another state."}, "notes": ["The moments are spins alone, and a site's is that within a sphere whose radius is about 0.4 of its atom's shortest bond.", "A label such as Ti1 counts that element's sites, in the structure's order.", "The values with spin–orbit coupling rest on a further run, with no atom moved and the spins started along c. All the others leave it out."], "caution": "Some of these results are doubtful; see the notes after them.", "values": {"magnetic_order": "antiferromagnetic", "kind_of_order_is_decided_in_this_method": true, "net_moment_μB_per_formula_unit": 0.0, "site_moments_μB": {"Ti1": [0.58, -0.58, 0.03, -0.03]}, "with_spin_orbit": {"sizes_of_spin_moments_μB": {"Ti": {"from": 0.0, "to": 0.62}}}, "without_it_on_the_same_k_points": {"sizes_of_spin_moments_μB": {"Ti": {"from": 0.0, "to": 0.61}}}, "list_of_orders": [{"order": "the ground state's order (spins opposed in all of the Ti1–Ti1 pairs at 3.58 Å)", "energy_meV_per_magnetic_atom": -4.5}, {"order": "no moments", "energy_meV_per_magnetic_atom": 0}]}, "structure": {"cell": {"a": 7.272, "c": 3.578}, "sites": [["Ti", "3f", 0.3896, 0, 0], ["Ti", "3g", 0.7528, 0, 0.5], ["Ga", "1a", 0, 0, 0], ["Sn", "2d", "1/3", "2/3", 0.5]], "relaxed_in": "r²SCAN", "starting_structure": "a calculated one from the Alexandria database"}, "ground_state": {"method": "r²SCAN", "program": "dft", "energy_above_hull_meV_per_atom": 52}, "notes_on_the_results": {"notes": ["By their coarse meshes of k-points, the list's energies can be several meV off.", "Spins are opposed in all of the Ti1–Ti1 pairs at 3.58 Å and in all at 3.89 Å. Only some starts reach its moments, and DFT often gives such a metal moments that the real one lacks, so this one's may not be real.", "This is the lowest state found from nine collinear starts. The list's distances and energies, per magnetic atom, are from rougher runs with fewer k-points, on the structure relaxed from parallel spins. With the two compared states relaxed and with the full k-points, this state lies 6.4 meV per magnetic atom below the state without moments. The atoms that count as magnetic here are 1/3 of the Ti.", "In its magnetic order, a distortion strains the crystal by up to 0.3% and shifts atoms by up to 0.01 Å, which is averaged out in the structure that is given."]}}